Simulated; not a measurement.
{"material": "amorphous HfMgO₃ on Ge₇Sn", "family": "amorphous insulators on silicon, germanium and other cubic channels", "design": {"channel": "Ge7Sn", "host": "Mg", "guest": "Hf", "share": 0.5, "nitrogen": 0}, "what": "one cell of amorphous HfMgO₃", "formula": "Hf22Mg22O66", "method": "Quenched from the melt with the learned potential PET-MAD, which also gave the vibrations, and relaxed with its cell in r²SCAN (our DFT code). The gap with vibrations is from one snapshot, so its difference from the gap at rest is noisy. A gap is at Γ. It passes over one filled level for every 20 anions, and up to as many empty ones that are spread over fewer than ten atoms. The optical permittivity is from r²SCAN in VASP.", "check_against_measurements": {"summary": "This method failed its check, against internal photoemission from one group on 12 channels and photoemission from seven groups on silicon. Between channels, a change in the insulator's conduction edge over the channel's valence edge was 0.68 eV off (root mean square), where 0.5 was allowed and predicting no change gives 0.70. A change of insulator was 0.69 eV off for electrons, against 0.64, and 0.87 for holes, against 0.92. Without silica, both were about twice as far off as predicting no change. Against internal photoemission, the conduction edges of insulators other than silica lay 0.5 eV too low on silicon, on average, and 0.5 eV too high on germanium. Barriers for holes were 0.7 eV too high on average, and Al₂O₃'s and HfO₂'s on silicon 0.9 to 2.3 eV too high. Nine of the alloy channels weren't compared, SiGe among them. The channel's gap, which the barrier for electrons subtracts, is unchecked, as are the density, the permittivity and the bonds.", "properties": {}}, "caveats": ["By our own rule, a cell is partly crystallised if its cations' strongest Bragg peak is over half a perfect crystal's. Glassy ones have 0.15 to 0.4 of it, and some lie between.", "The hybrid's gaps of these glasses can miss those of real films by about 2 eV either way. Silica's is 9.9 eV against a measured 8.9 (Afanas'ev and Stesmans, 2000)."], "quench_ps": 14.1, "partly_crystallised": false, "density_g_cm3": 6.785, "optical_permittivity_zz": 3.574, "gap_ev": {"r2scan": 4.531, "hse06": 5.53, "dielectric_dependent_pbe0": 6.549, "dielectric_dependent_pbe0_with_vibrations": 6.307}, "cations": {"Hf": {"anions_around": 6.091, "median_bond_angstrom": 2.091}, "Mg": {"anions_around": 4.864, "median_bond_angstrom": 2.038}}, "largest_force_left_ev_angstrom": 0.461, "structure_from_learned_potential": {"lattice_angstrom": [[11.068, 0.0, 0.0], [0.0, 11.068, 0.0], [0.0, 0.0, 11.068]], "sites_fractional": [["O", 0.1862, 0.0045, 0.6622], ["Mg", 0.2705, 0.9685, 0.8218], ["O", 0.437, 0.6698, 0.9219], ["O", 0.3867, 0.879, 0.4621], ["O", 0.3663, 0.3672, 0.8204], ["Mg", 0.3232, 0.0253, 0.5428], ["Mg", 0.0208, 0.3793, 0.2832], ["Mg", 0.7392, 0.9829, 0.9281], ["Hf", 0.5468, 0.7809, 0.4559], ["O", 0.712, 0.3744, 0.1214], ["Hf", 0.2626, 0.5401, 0.2039], ["O", 0.6779, 0.6319, 0.4562], ["O", 0.1187, 0.6322, 0.9296], ["O", 0.6044, 0.684, 0.0915], ["O", 0.5687, 0.9019, 0.9262], ["O", 0.4076, 0.3464, 0.4979], ["Hf", 0.2173, 0.4306, 0.7171], ["O", 0.1729, 0.7706, 0.537], ["Mg", 0.19, 0.8626, 0.1104], ["O", 0.2652, 0.132, 0.403], ["Hf", 0.7995, 0.2285, 0.179], ["Hf", 0.303, 0.2717, 0.0092], ["Hf", 0.0068, 0.1576, 0.9769], ["O", 0.0293, 0.7772, 0.0944], ["O", 0.6222, 0.4804, 0.9156], ["O", 0.4613, 0.978, 0.1408], ["O", 0.9565, 0.5286, 0.3811], ["Hf", 0.564, 0.2364, 0.4897], ["O", 0.615, 0.3727, 0.3772], ["O", 0.0621, 0.2273, 0.3967], ["Mg", 0.7133, 0.7462, 0.218], ["Hf", 0.9149, 0.9239, 0.132], ["O", 0.4733, 0.3264, 0.0406], ["O", 0.5674, 0.8298, 0.2824], ["O", 0.7644, 0.102, 0.3108], ["Mg", 0.3662, 0.0568, 0.2737], ["O", 0.3672, 0.8264, 0.7472], ["Hf", 0.4683, 0.2231, 0.7583], ["O", 0.463, 0.1138, 0.6152], ["O", 0.1218, 0.8333, 0.8114], ["Hf", 0.1241, 0.1103, 0.2579], ["O", 0.7988, 0.5871, 0.2127], ["O", 0.0579, 0.4425, 0.7831], ["O", 0.7323, 0.8666, 0.4823], ["Mg", 0.5431, 0.3618, 0.2025], ["Hf", 0.975, 0.6389, 0.2322], ["Hf", 0.4667, 0.7948, 0.0874], ["Hf", 0.6207, 0.0132, 0.2401], ["O", 0.841, 0.1098, 0.0364], ["O", 0.7964, 0.3284, 0.8479], ["O", 0.428, 0.4908, 0.2504], ["Mg", 0.083, 0.6217, 0.4735], ["O", 0.7457, 0.0261, 0.7551], ["Hf", 0.2626, 0.7139, 0.8665], ["Mg", 0.2568, 0.8006, 0.3608], ["O", 0.1491, 0.6629, 0.311], ["O", 0.3036, 0.862, 0.9767], ["O", 0.7309, 0.9162, 0.1292], ["Mg", 0.4847, 0.495, 0.4195], ["O", 0.2843, 0.6008, 0.7224], ["O", 0.9655, 0.0073, 0.5452], ["O", 0.2782, 0.4658, 0.0344], ["O", 0.2027, 0.4037, 0.3107], ["Mg", 0.329, 0.7291, 0.6], ["Hf", 0.7642, 0.5065, 0.8076], ["O", 0.6253, 0.1542, 0.124], ["O", 0.9926, 0.2384, 0.1573], ["O", 0.208, 0.26, 0.6399], ["O", 0.0789, 0.0216, 0.0734], ["O", 0.4294, 0.6464, 0.4823], ["Mg", 0.6439, 0.3055, 0.969], ["O", 0.5926, 0.1673, 0.8718], ["Hf", 0.0531, 0.8642, 0.635], ["Mg", 0.7158, 0.5484, 0.0635], ["O", 0.9699, 0.0205, 0.2998], ["O", 0.9647, 0.136, 0.8044], ["Mg", 0.0705, 0.1439, 0.6606], ["O", 0.0551, 0.5033, 0.1431], ["O", 0.611, 0.299, 0.668], ["O", 0.6766, 0.663, 0.7498], ["Mg", 0.5013, 0.0692, 0.9922], ["Mg", 0.4471, 0.4876, 0.9463], ["O", 0.5164, 0.1095, 0.3627], ["O", 0.8801, 0.801, 0.2654], ["Hf", 0.9709, 0.7414, 0.8993], ["O", 0.326, 0.7234, 0.1756], ["Mg", 0.0867, 0.4647, 0.9714], ["O", 0.726, 0.144, 0.5399], ["O", 0.9479, 0.7497, 0.5096], ["O", 0.1423, 0.4648, 0.5493], ["O", 0.2734, 0.1763, 0.1579], ["O", 0.9103, 0.7736, 0.7288], ["Hf", 0.5401, 0.7781, 0.8013], ["Hf", 0.8918, 0.1593, 0.4398], ["Mg", 0.8953, 0.8906, 0.4132], ["Hf", 0.7899, 0.1947, 0.7234], ["O", 0.5743, 0.836, 0.6331], ["Hf", 0.787, 0.7039, 0.5902], ["O", 0.883, 0.8859, 0.9534], ["Mg", 0.7734, 0.4851, 0.3652], ["O", 0.9234, 0.2543, 0.6011], ["O", 0.1297, 0.2882, 0.9548], ["O", 0.3526, 0.1255, 0.8931], ["Mg", 0.9765, 0.4228, 0.6188], ["Hf", 0.2335, 0.3055, 0.4598], ["O", 0.8386, 0.5292, 0.6367], ["O", 0.2159, 0.9477, 0.2638], ["Mg", 0.6724, 0.9822, 0.6043], ["O", 0.8568, 0.5933, 0.9338], ["O", 0.8518, 0.3142, 0.3378]]}, "structure_after_r2scan": {"lattice_angstrom": [[11.2, -0.14, 0.075], [-0.14, 10.992, -0.01], [0.075, -0.01, 10.972]], "sites_fractional": [["O", 0.2183, 0.9775, 0.6748], ["Mg", 0.2518, 0.9332, 0.8449], ["O", 0.4532, 0.6749, 0.9175], ["O", 0.4112, 0.903, 0.443], ["O", 0.344, 0.3823, 0.8397], ["Mg", 0.3793, 0.9867, 0.5981], ["Mg", 0.036, 0.3869, 0.2797], ["Mg", 0.742, 0.9878, 0.9371], ["Hf", 0.5694, 0.806, 0.476], ["O", 0.6838, 0.3719, 0.1172], ["Hf", 0.2719, 0.5602, 0.2154], ["O", 0.6902, 0.6507, 0.4305], ["O", 0.0951, 0.5698, 0.8832], ["O", 0.5985, 0.6809, 0.1168], ["O", 0.5661, 0.9027, 0.9181], ["O", 0.4114, 0.3587, 0.5107], ["Hf", 0.1672, 0.4186, 0.7597], ["O", 0.1966, 0.7478, 0.538], ["Mg", 0.1888, 0.8541, 0.1322], ["O", 0.2727, 0.1519, 0.3982], ["Hf", 0.7987, 0.2395, 0.1285], ["Hf", 0.3103, 0.2564, 0.9814], ["Hf", 0.0553, 0.1555, 0.9996], ["O", 0.0294, 0.7567, 0.0807], ["O", 0.6024, 0.4816, 0.9186], ["O", 0.4607, 0.9685, 0.1372], ["O", 0.9575, 0.5219, 0.3865], ["Hf", 0.565, 0.2312, 0.4614], ["O", 0.6234, 0.3869, 0.3805], ["O", 0.0632, 0.2424, 0.3951], ["Mg", 0.7154, 0.7412, 0.2404], ["Hf", 0.9156, 0.911, 0.1117], ["O", 0.4433, 0.3385, 0.0674], ["O", 0.6144, 0.8728, 0.3155], ["O", 0.7617, 0.1225, 0.265], ["Mg", 0.3821, 0.0258, 0.3135], ["O", 0.3608, 0.8009, 0.7533], ["Hf", 0.44, 0.2902, 0.7088], ["O", 0.474, 0.1427, 0.6019], ["O", 0.123, 0.8002, 0.8236], ["Hf", 0.136, 0.1021, 0.2823], ["O", 0.8098, 0.5874, 0.1987], ["O", 0.9896, 0.373, 0.7654], ["O", 0.7542, 0.8642, 0.5293], ["Mg", 0.5308, 0.3734, 0.2161], ["Hf", 0.9791, 0.6439, 0.2355], ["Hf", 0.4638, 0.7835, 0.0788], ["Hf", 0.6257, 0.0198, 0.2054], ["O", 0.8809, 0.0888, 0.0305], ["O", 0.7625, 0.3159, 0.857], ["O", 0.4287, 0.5044, 0.2729], ["Mg", 0.0958, 0.6078, 0.4692], ["O", 0.7673, 0.0649, 0.7734], ["Hf", 0.255, 0.6759, 0.887], ["Mg", 0.2756, 0.799, 0.377], ["O", 0.1508, 0.6784, 0.3078], ["O", 0.2933, 0.829, 0.9927], ["O", 0.7325, 0.9096, 0.1156], ["Mg", 0.5072, 0.5138, 0.4353], ["O", 0.2772, 0.5707, 0.7377], ["O", 0.005, 0.9851, 0.5673], ["O", 0.2896, 0.5582, 0.0339], ["O", 0.2046, 0.4327, 0.3362], ["Mg", 0.329, 0.6854, 0.6201], ["Hf", 0.7172, 0.4815, 0.7803], ["O", 0.6441, 0.1315, 0.0462], ["O", 0.9617, 0.297, 0.073], ["O", 0.2273, 0.2623, 0.6573], ["O", 0.081, 0.001, 0.104], ["O", 0.4566, 0.6645, 0.509], ["Mg", 0.6037, 0.2976, 0.962], ["O", 0.4814, 0.2012, 0.8639], ["Hf", 0.0747, 0.8385, 0.6387], ["Mg", 0.7094, 0.5491, 0.0542], ["O", 0.9639, 0.0396, 0.3227], ["O", 0.0259, 0.1249, 0.82], ["Mg", 0.1106, 0.111, 0.6553], ["O", 0.067, 0.5109, 0.1495], ["O", 0.5896, 0.382, 0.6813], ["O", 0.6676, 0.6722, 0.7215], ["Mg", 0.4809, 0.0529, 0.9681], ["Mg", 0.4386, 0.4974, 0.9599], ["O", 0.5168, 0.1496, 0.3105], ["O", 0.889, 0.8096, 0.2682], ["Hf", 0.9603, 0.7085, 0.8928], ["O", 0.3494, 0.7374, 0.2139], ["Mg", 0.022, 0.4431, 0.9883], ["O", 0.7104, 0.1394, 0.4976], ["O", 0.9693, 0.7406, 0.5004], ["O", 0.1293, 0.4579, 0.5724], ["O", 0.1905, 0.2076, 0.1381], ["O", 0.9236, 0.7464, 0.7203], ["Hf", 0.537, 0.7832, 0.7881], ["Hf", 0.8772, 0.1781, 0.4083], ["Mg", 0.9129, 0.895, 0.4278], ["Hf", 0.8765, 0.2109, 0.7654], ["O", 0.5514, 0.9, 0.6408], ["Hf", 0.8071, 0.69, 0.5803], ["O", 0.8722, 0.8564, 0.9426], ["Mg", 0.7778, 0.4836, 0.3471], ["O", 0.9064, 0.2381, 0.5855], ["O", 0.1476, 0.3153, 0.9299], ["O", 0.289, 0.0827, 0.9387], ["Mg", 0.9575, 0.4136, 0.5874], ["Hf", 0.2358, 0.3197, 0.4712], ["O", 0.8196, 0.5109, 0.6204], ["O", 0.222, 0.9446, 0.2852], ["Mg", 0.6978, 0.0089, 0.6248], ["O", 0.84, 0.5675, 0.9161], ["O", 0.8622, 0.3205, 0.297]]}, "run_times": ["r²SCAN and HSE06 on the channel's crystal in our DFT code (8 atoms): 55 s on 16 vCPUs (Intel Xeon).", "melt, quench and vibrations of the glass with PET-MAD, 6 runs (110 atoms): 1,648 to 2,528 s each on 4 vCPUs (AMD EPYC).", "r²SCAN relaxation of the glass in our DFT code, 6 runs (110 atoms): 123 to 495 s each on 16 vCPUs (AMD EPYC, Intel Xeon).", "levels of the glass in our DFT code, once with HSE06 and twice with dielectric-dependent PBE0, 6 runs (110 atoms): 381 to 506 s each on 16 vCPUs (AMD EPYC).", "melt and quench of the insulator on the channel with PET-MAD, 10 runs (244 atoms): 946 to 1,905 s each on 16 vCPUs (AMD EPYC, Intel Xeon).", "r²SCAN relaxation of the stack in our DFT code, 10 runs (244 atoms): 389 to 676 s each on 16 vCPUs (AMD EPYC, Intel Xeon)."]}